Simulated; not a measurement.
{"material": "IrGe on CdTe(001)", "family": "semiconductors under one contact", "design": {"semiconductor": "CdTe", "face": "(001)", "contact": "IrGe"}, "name": "IrGe on CdTe(001)", "semiconductor": "CdTe", "semiconductor_face": "(001)", "contact": "IrGe", "contact_structure": "MnP type", "contact_space_group": "Pnma", "spin": "none, so any magnetic order is left out", "terminating_element": null, "segregated_element": null, "method": "Periodic cells of alternating semiconductor and contact, each with two interfaces and its own orientation of the contact, which takes the strain. The learned potential PET-MAD chose each cell's endings and arrangement. Our DFT code then relaxed all but the semiconductor's middle in r²SCAN (PAW, 480 eV). A barrier joins r²SCAN's Fermi level to the bulk's HSE06 band edges through the electrostatic potential in that middle, with spin–orbit coupling in the valence edge. It and the interface energy are means of the cell's two interfaces. The interface energy is against the bulk semiconductor and the strained contact, whose strain energy is the learned potential's, at the chemical potentials given, which are in the middle of any range that is left free, and against the pure element for any added atoms. That with no reservoir has each cell at the potentials that favour it least, of those that the two crystals allow. A relaxation has settled once its forces are under 0.12 eV/Å and the next step promises under 0.03 eV, or once they are under 0.35 eV/Å and two steps have gained under 0.03 eV.", "check_against_measurements": {"summary": "The calculated electron barriers were compared with 84 published values, for cleanly laid metals and a few silicides on 16 semiconductors, and their difference between two semiconductors under one contact was 0.42 eV off (root mean square), or 0.38 eV without two partly finished cases. Diamond, SiC, GaN and ZnO were then set aside, as their barriers had been 0.6 to 1.2 eV off in separate checks of changing the contact, and on the other eleven it was 0.30 eV off, against 0.58 eV for predicting none, with barriers that were 0.16 eV too low on average, and nearly 0.4 eV on ZnS, ZnTe and CdTe. The difference between two contacts on one III–V crystal was worse than predicting none, and so was that between two nitrides or other such compounds on Si or Ge. On Ge, counting a later comparison, six of the seven contacts that were calculated under 0.35 eV measure 0.49 to 0.60. The ordered alloys, InAs, GaSb, AlSb, AlP, BP, BAs, BeTe, CdSe, the polar faces of CdS, compound contacts on any of these but Si and Ge, hole barriers, interface energies and the effect of changing the face are unchecked.", "properties": {"electron barrier": {"bar": "missed, with an error in a change of 0.42 eV, against a bar of 0.40 and 1.50 for predicting no change, once two partly finished cases are counted", "least_change_taken_as_resolved": "0.45 eV"}}, "failed": {"a barrier's change between two contacts on one III–V crystal": "an error in a change of 0.22 eV, against a bar of 0.40 and 0.17 for predicting no change", "a barrier's change between two nitrides or other such compounds on Si or Ge": "an error in a change of 0.36 eV, against a bar of 0.40 and 0.26 for predicting no change"}}, "notes": ["with one cell, the barrier is that of the arrangement found, and another search could give a different one", "every interface is clean and at 0 K; the search lets the outer 3 to 4 Å of each crystal mix, which for a reactive metal can take up most or all of the contact, as that may be only 11 Å thick", "the search is short and can miss the lowest arrangement, and the barriers have no image lowering or band bending", "the k-mesh is shifted to leave out the zone's centre, so states at a band's very edge aren't sampled; a negative barrier means that the Fermi level lies in the band, and its size is rough", "VASP supplied the band edges' small steps from the k-mesh to the true extrema, and the spin–orbit shift"], "caution": "Some of these results are doubtful; see the notes after them.", "electron_barrier_eV": 0.36, "hole_barrier_eV": 0.88, "hse06_band_gap_eV": 1.24, "interface_energy_J_per_m2": 0.88, "interface_energy_with_no_reservoir_J_per_m2": 1.22, "values_are": "means over the cells", "cells_without_a_result": 0, "barrier_standard_error_eV": 0.14, "barrier_standard_error_is": "from the 0.14 eV by which such a contact's cells usually scatter", "chemical_potentials_against_the_elements_eV": {"Cd": -0.57, "Te": -0.57, "Ir": -0.33, "Ge": -0.33}, "cells": [{"contact_face": "(110)", "contact_strains_percent": [4.4, -0.9], "area_angstrom2": 43.0, "formula": "Cd14Ge16Ir18Te16", "electron_barrier_eV": 0.36, "hole_barrier_eV": 0.88, "interface_energy_J_per_m2": 0.88, "k_mesh": [4, 4, 1], "largest_force_eV_per_angstrom": 0.087, "relaxation_settled": true, "thickest_mixed_layer_angstrom": 0.0, "contact_atoms": 34, "contact_atoms_over_3.6_angstrom_from_the_semiconductors": 18, "structure_from_the_learned_potential": {"lattice_angstrom": [[4.639, 4.639, 0.0], [-4.639, 4.639, 0.0], [-0.645, -4.017, 36.425]], "species": ["Ir", "Ir", "Ge", "Ge", "Ir", "Ir", "Ge", "Ge", "Ir", "Ir", "Te", "Te", "Cd", "Cd", "Te", "Te", "Cd", "Cd", "Te", "Te", "Cd", "Cd", "Te", "Te", "Cd", "Cd", "Te", "Te", "Cd", "Cd", "Te", "Te", "Cd", "Cd", "Te", "Te", "Cd", "Cd", "Te", "Te", "Ir", "Ir", "Ge", "Ge", "Ir", "Ir", "Ge", "Ge", "Ir", "Ir", "Ge", "Ge", "Ir", "Ir", "Ge", "Ge", "Ir", "Ir", "Ge", "Ge", "Ir", "Ir", "Ge", "Ge"], "cartesian_positions_angstrom": [[-0.647, 5.413, -15.219], [-0.62, 0.8, -15.204], [0.274, 7.719, -14.76], [1.7, 5.272, -14.46], [2.601, 2.929, -13.907], [-2.017, 2.992, -13.922], [0.174, 2.008, -13.14], [-1.82, 5.263, -12.877], [0.469, 4.376, -12.525], [-4.159, 4.308, -12.527], [1.614, 6.732, -11.66], [2.751, 3.479, -11.383], [-0.229, 4.624, -9.933], [-4.269, 4.989, -9.929], [0.003, 7.023, -8.286], [-0.006, 2.424, -8.126], [-2.414, 2.293, -6.543], [2.406, 2.33, -6.548], [-2.32, 4.639, -4.92], [2.32, 4.639, -4.92], [4.639, 4.639, -3.28], [0.0, 4.639, -3.28], [0.0, 2.32, -1.64], [0.0, 6.959, -1.64], [2.32, 6.959, 0.0], [2.32, 2.32, 0.0], [-2.32, 4.639, 1.64], [2.32, 4.639, 1.64], [4.639, 4.639, 3.28], [0.0, 4.639, 3.28], [0.0, 2.32, 4.92], [0.0, 6.959, 4.92], [2.296, 6.862, 6.541], [2.333, 2.398, 6.547], [-2.226, 4.631, 8.127], [2.375, 4.638, 8.279], [0.344, 0.355, 9.934], [-0.016, 4.418, 9.933], [-1.198, 7.398, 11.38], [2.064, 6.276, 11.656], [-0.363, 0.5, 12.523], [-0.289, 5.122, 12.521], [0.591, 2.833, 12.877], [-2.665, 4.83, 13.136], [-1.684, 2.637, 13.921], [-1.74, 7.25, 13.904], [0.599, 6.356, 14.459], [3.041, 4.926, 14.757], [-3.879, 4.04, 15.194], [0.735, 4.006, 15.208], [1.723, 1.663, 15.846], [-1.58, 3.772, 16.203], [-0.57, 1.414, 16.692], [-0.587, 6.095, 16.704], [1.712, 5.031, 17.318], [-0.249, 8.404, 17.626], [-2.57, 2.701, 18.201], [2.035, 2.736, 18.21], [-1.54, 5.054, 18.796], [-0.275, 2.377, 19.101], [-3.848, 4.714, 19.71], [0.751, 4.734, 19.724], [3.106, 3.72, 20.216], [1.002, 7.028, 20.577]]}, "structure_relaxed_in_r2scan": {"lattice_angstrom": [[4.639, 4.639, 0.0], [-4.639, 4.639, 0.0], [-0.678, -3.974, 36.401]], "species": ["Ir", "Ir", "Ge", "Ge", "Ir", "Ir", "Ge", "Ge", "Ir", "Ir", "Te", "Te", "Cd", "Cd", "Te", "Te", "Cd", "Cd", "Te", "Te", "Cd", "Cd", "Te", "Te", "Cd", "Cd", "Te", "Te", "Cd", "Cd", "Te", "Te", "Cd", "Cd", "Te", "Te", "Cd", "Cd", "Te", "Te", "Ir", "Ir", "Ge", "Ge", "Ir", "Ir", "Ge", "Ge", "Ir", "Ir", "Ge", "Ge", "Ir", "Ir", "Ge", "Ge", "Ir", "Ir", "Ge", "Ge", "Ir", "Ir", "Ge", "Ge"], "cartesian_positions_angstrom": [[-0.671, 5.381, -15.241], [-0.633, 0.792, -15.194], [0.273, 7.714, -14.783], [1.679, 5.28, -14.481], [2.59, 2.93, -13.909], [-2.033, 2.996, -13.932], [0.216, 2.011, -13.176], [-1.849, 5.27, -12.848], [0.435, 4.386, -12.54], [-4.164, 4.303, -12.517], [1.628, 6.732, -11.686], [2.74, 3.491, -11.392], [-0.228, 4.62, -9.93], [-4.201, 5.075, -9.971], [-0.0, 7.04, -8.293], [-0.008, 2.431, -8.102], [-2.43, 2.291, -6.555], [2.414, 2.329, -6.557], [-2.32, 4.639, -4.92], [2.32, 4.639, -4.92], [4.639, 4.639, -3.28], [0.0, 4.639, -3.28], [0.0, 2.32, -1.64], [0.0, 6.959, -1.64], [2.32, 6.959, 0.0], [2.32, 2.32, 0.0], [-2.32, 4.639, 1.64], [2.32, 4.639, 1.64], [4.639, 4.639, 3.28], [0.0, 4.639, 3.28], [0.0, 2.32, 4.92], [0.0, 6.959, 4.92], [2.292, 6.85, 6.551], [2.33, 2.409, 6.556], [-2.216, 4.629, 8.102], [2.396, 4.639, 8.286], [0.421, 0.437, 9.965], [-0.023, 4.414, 9.925], [-1.168, 7.384, 11.387], [2.074, 6.274, 11.679], [-0.354, 0.484, 12.509], [-0.272, 5.08, 12.533], [0.613, 2.797, 12.842], [-2.647, 4.861, 13.17], [-1.663, 2.614, 13.924], [-1.727, 7.234, 13.905], [0.622, 6.323, 14.475], [3.059, 4.918, 14.776], [-3.864, 4.011, 15.19], [0.727, 3.973, 15.236], [1.749, 1.637, 15.843], [-1.594, 3.773, 16.23], [-0.552, 1.42, 16.685], [-0.56, 6.111, 16.711], [1.748, 5.014, 17.301], [-0.257, 8.412, 17.631], [-2.588, 2.671, 18.206], [1.996, 2.727, 18.196], [-1.544, 5.057, 18.765], [-0.3, 2.423, 19.096], [-3.844, 4.756, 19.688], [0.74, 4.766, 19.711], [3.096, 3.727, 20.168], [0.956, 7.065, 20.556]]}}], "notes_on_the_results": {"notes": ["in cell 1 the two interfaces together are rich in the semiconductor's anions, as the search could choose among a face's endings and add atoms; a real contact with fewer to draw on could have another barrier", "the search could add or remove atoms at the chemical potentials given, as if from a reservoir, and the interface energy includes what that gained; had the two crystals been their only source, with pure elements left over, the same cells would give 1.22 J/m², or less if those elements reacted in turn", "the calculated gap is 0.2 to 0.4 eV narrower than the measured one"]}, "run_times": ["structure search with the learned potential PET-MAD, 2 runs (64 to 133 atoms): 326 to 556 s each on 16 vCPUs (Intel Xeon).", "r²SCAN relaxation in our DFT code (64 atoms): 93 s on 16 vCPUs (AMD EPYC).", "r²SCAN single point in our DFT code (64 atoms): 232 s on 16 vCPUs (AMD EPYC)."]}